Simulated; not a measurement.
{"material": "amorphous Ti₀.₆B₀.₄O₁.₈ on GaN", "family": "amorphous insulators on GaN and silicon carbide", "design": {"channel": "GaN", "host": "Ti", "guest": "B", "share": 0.4, "nitrogen": 0}, "what": "one periodic stack of amorphous Ti₀.₆B₀.₄O₁.₈ and GaN(0001), with two interfaces", "formula": "Ga120Ti24B16H18N120O81", "method": "Quenched from the melt with the learned potential PET-MAD, and partly relaxed in r²SCAN with the channel's inner planes held. The barriers use this stack's line-up, HSE06 edges for the channel, and dielectric-dependent PBE0 edges for the vibrating glass. The channel is two mirrored halves, whose backs are capped with hydrogen and face each other across a gap.", "check_against_measurements": {"summary": "Barriers for holes were compared with 18 photoemission values from three groups, mostly of simple oxides on GaN. A change of insulator within one group's values was 0.63 eV off, against 1.03 eV for predicting no change, but among the metal oxides alone it was hardly better than predicting no change. Barriers for electrons failed the same check (1.6 eV off, no better than no change), and oxynitrides, the interface's own dipole and the other properties are unchecked.", "properties": {"barrier for holes": {"bar": "missed, with an error in a change of 0.63 eV, where 0.5 was allowed and predicting no change gives 1.03", "least_change_taken_as_resolved": "0.65 eV"}}, "failed": {"barrier for electrons": "an error in a change of 1.63 eV, against a bar of 0.50 and 1.60 for predicting no change"}}, "known_limit": "Against 12 measured cases on GaN and SiC, ten of this method's conduction edges were within about 0.8 eV, as often high as low. MgO's was about 3 eV too low, and that of an oxide of Al and Ti 1.5 eV too high. So a change in the barrier for electrons between insulators was no better than predicting none.", "caveats": ["By our own rule, a cell is partly crystallised if its cations' strongest Bragg peak is over half a perfect crystal's. Glassy ones have 0.15 to 0.4 of it, and some lie between.", "The hybrid's gaps of these glasses can miss those of real films by about 2 eV either way. Silica's is 9.9 eV against a measured 8.9 (Afanas'ev and Stesmans, 2000), and MgO's barriers on GaN are 2.3 eV for holes and 0.1 for electrons, against a measured 1.2 and 2.8 (Supardan and colleagues, 2019)."], "against_photoemission": "This very pair wasn't compared. In the check's TiO₂ on GaN, the insulator's conduction edge over the channel's valence edge is 0.53 eV above one group's measured value, and the barrier for holes is 0.34 eV above one group's measured value. This design may miss by another amount.", "quench_ps": 13.8, "partly_crystallised": false, "strongest_bragg_peak_of_the_cations": 0.237, "barriers_ev": {"electrons": 0.898, "holes": 1.586}, "r2scan_gap_at_one_k_point_ev": 2.351, "largest_force_left_ev_angstrom": 0.118, "structure_from_learned_potential": {"lattice_angstrom": [[9.567, 5.524, 0.0], [-9.567, 5.524, 0.0], [0.0, 0.0, 45.716]], "sites_fractional": [["Ga", 0.0035, 0.5006, 0.612], ["Ga", 0.1636, 0.8287, 0.6133], ["Ga", 0.9955, 0.999, 0.6131], ["Ga", 0.1661, 0.3391, 0.6138], ["Ga", 0.3323, 0.6657, 0.6119], ["Ga", 0.3231, 0.1629, 0.6145], ["Ga", 0.4945, 0.4966, 0.6142], ["Ga", 0.658, 0.8295, 0.6109], ["Ga", 0.4938, 0.9959, 0.6108], ["Ga", 0.6618, 0.3263, 0.6148], ["Ga", 0.8294, 0.6671, 0.6129], ["Ga", 0.8323, 0.1672, 0.6149], ["N", 0.1659, 0.6662, 0.5978], ["N", 0.3261, 0.9987, 0.5996], ["N", 0.159, 0.1689, 0.5998], ["N", 0.3328, 0.4983, 0.5982], ["N", 0.4952, 0.8299, 0.5973], ["N", 0.4955, 0.3285, 0.601], ["N", 0.6612, 0.6622, 0.5993], ["N", 0.8286, 0.9986, 0.5997], ["N", 0.6647, 0.1632, 0.5996], ["N", 0.8315, 0.4983, 0.6017], ["N", 0.9971, 0.8332, 0.5995], ["N", 0.9973, 0.3329, 0.5994], ["Ga", 0.1671, 0.667, 0.5562], ["Ga", 0.3318, 0.9999, 0.5569], ["Ga", 0.1658, 0.1674, 0.5571], ["Ga", 0.3334, 0.4996, 0.5565], ["Ga", 0.4991, 0.8324, 0.5557], ["Ga", 0.4992, 0.3326, 0.5577], ["Ga", 0.6654, 0.6655, 0.5567], ["Ga", 0.8331, 0.0005, 0.5571], ["Ga", 0.6672, 0.1665, 0.5571], ["Ga", 0.833, 0.4996, 0.5575], ["Ga", 0.9999, 0.8336, 0.5569], ["Ga", 1.0, 0.3329, 0.5569], ["N", 0.0, 0.5, 0.5429], ["N", 0.1667, 0.8333, 0.5429], ["N", 0.0, 0.0, 0.5429], ["N", 0.1667, 0.3333, 0.5429], ["N", 0.3333, 0.6667, 0.5429], ["N", 0.3333, 0.1667, 0.5429], ["N", 0.5, 0.5, 0.5429], ["N", 0.6667, 0.8333, 0.5429], ["N", 0.5, 0.0, 0.5429], ["N", 0.6667, 0.3333, 0.5429], ["N", 0.8333, 0.6667, 0.5429], ["N", 0.8333, 0.1667, 0.5429], ["Ga", 0.0, 0.5, 0.5001], ["Ga", 0.1667, 0.8333, 0.5001], ["Ga", 0.0, 0.0, 0.5001], ["Ga", 0.1667, 0.3333, 0.5001], ["Ga", 0.3333, 0.6667, 0.5001], ["Ga", 0.3333, 0.1667, 0.5001], ["Ga", 0.5, 0.5, 0.5001], ["Ga", 0.6667, 0.8333, 0.5001], ["Ga", 0.5, 0.0, 0.5001], ["Ga", 0.6667, 0.3333, 0.5001], ["Ga", 0.8333, 0.6667, 0.5001], ["Ga", 0.8333, 0.1667, 0.5001], ["N", 0.1667, 0.6667, 0.4861], ["N", 0.3333, 1.0, 0.4861], ["N", 0.1667, 0.1667, 0.4861], ["N", 0.3333, 0.5, 0.4861], ["N", 0.5, 0.8333, 0.4861], ["N", 0.5, 0.3333, 0.4861], ["N", 0.6667, 0.6667, 0.4861], ["N", 0.8333, 1.0, 0.4861], ["N", 0.6667, 0.1667, 0.4861], ["N", 0.8333, 0.5, 0.4861], ["N", 0.0, 0.8333, 0.4861], ["N", 1.0, 0.3333, 0.4861], ["Ga", 0.1667, 0.6667, 0.4433], ["Ga", 0.3333, 1.0, 0.4433], ["Ga", 0.1667, 0.1667, 0.4433], ["Ga", 0.3333, 0.5, 0.4433], ["Ga", 0.5, 0.8333, 0.4433], ["Ga", 0.5, 0.3333, 0.4433], ["Ga", 0.6667, 0.6667, 0.4433], ["Ga", 0.8333, 1.0, 0.4433], ["Ga", 0.6667, 0.1667, 0.4433], ["Ga", 0.8333, 0.5, 0.4433], ["Ga", 0.0, 0.8333, 0.4433], ["Ga", 1.0, 0.3333, 0.4433], ["N", 0.0, 0.5, 0.4293], ["N", 0.1667, 0.8333, 0.4293], ["N", 0.0, 0.0, 0.4293], ["N", 0.1667, 0.3333, 0.4293], ["N", 0.3333, 0.6667, 0.4293], ["N", 0.3333, 0.1667, 0.4293], ["N", 0.5, 0.5, 0.4293], ["N", 0.6667, 0.8333, 0.4293], ["N", 0.5, 0.0, 0.4293], ["N", 0.6667, 0.3333, 0.4293], ["N", 0.8333, 0.6667, 0.4293], ["N", 0.8333, 0.1667, 0.4293], ["Ga", 0.0, 0.5, 0.3865], ["Ga", 0.1667, 0.8333, 0.3865], ["Ga", 0.0, 0.0, 0.3865], ["Ga", 0.1667, 0.3333, 0.3865], ["Ga", 0.3333, 0.6667, 0.3865], ["Ga", 0.3333, 0.1667, 0.3865], ["Ga", 0.5, 0.5, 0.3865], ["Ga", 0.6667, 0.8333, 0.3865], ["Ga", 0.5, 0.0, 0.3865], ["Ga", 0.6667, 0.3333, 0.3865], ["Ga", 0.8333, 0.6667, 0.3865], ["Ga", 0.8333, 0.1667, 0.3865], ["N", 0.1667, 0.6667, 0.3725], ["N", 0.3333, 1.0, 0.3725], ["N", 0.1667, 0.1667, 0.3725], ["N", 0.3333, 0.5, 0.3725], ["N", 0.5, 0.8333, 0.3725], ["N", 0.5, 0.3333, 0.3725], ["N", 0.6667, 0.6667, 0.3725], ["N", 0.8333, 1.0, 0.3725], ["N", 0.6667, 0.1667, 0.3725], ["N", 0.8333, 0.5, 0.3725], ["N", 0.0, 0.8333, 0.3725], ["N", 1.0, 0.3333, 0.3725], ["H", 0.3333, 1.0, 0.3502], ["H", 0.1667, 0.1667, 0.3502], ["H", 0.3333, 0.5, 0.3502], ["H", 0.5, 0.8333, 0.3502], ["H", 0.6667, 0.6667, 0.3502], ["H", 0.6667, 0.1667, 0.3502], ["H", 0.8333, 0.5, 0.3502], ["H", 0.0, 0.8333, 0.3502], ["H", 1.0, 0.3333, 0.3502], ["Ga", 0.9992, 0.5043, 0.0005], ["Ga", 0.166, 0.8437, 0.9964], ["Ga", 0.9971, 0.005, 0.0007], ["Ga", 0.1638, 0.3339, 0.9996], ["Ga", 0.3329, 0.6661, 0.9998], ["Ga", 0.342, 0.1749, 0.9994], ["Ga", 0.496, 0.5055, 0.0001], ["Ga", 0.6645, 0.8388, 0.0015], ["Ga", 0.5018, 0.9998, 0.0002], ["Ga", 0.6654, 0.3374, 0.0021], ["Ga", 0.8319, 0.6732, 0.0009], ["Ga", 0.8309, 0.1712, 0.0017], ["N", 0.1671, 0.6751, 0.0115], ["N", 0.3352, 0.0034, 0.0126], ["N", 0.1702, 0.1685, 0.013], ["N", 0.3268, 0.4978, 0.0148], ["N", 0.4964, 0.8322, 0.0152], ["N", 0.5024, 0.3429, 0.0149], ["N", 0.6641, 0.6711, 0.0144], ["N", 0.8308, 0.0049, 0.0154], ["N", 0.6641, 0.1698, 0.0149], ["N", 0.8322, 0.5062, 0.0142], ["N", 0.0011, 0.8391, 0.0138], ["N", 0.9997, 0.338, 0.0147], ["Ga", 0.1673, 0.6687, 0.0556], ["Ga", 0.3332, 1.0, 0.0558], ["Ga", 0.1677, 0.1672, 0.0561], ["Ga", 0.3323, 0.4995, 0.0568], ["Ga", 0.4995, 0.8329, 0.0571], ["Ga", 0.5, 0.3347, 0.057], ["Ga", 0.666, 0.6669, 0.0568], ["Ga", 0.833, 0.0003, 0.0574], ["Ga", 0.6661, 0.1665, 0.0572], ["Ga", 0.8333, 0.501, 0.0569], ["Ga", 0.001, 0.8342, 0.0564], ["Ga", 0.0006, 0.3342, 0.0569], ["N", 0.0, 0.5, 0.0708], ["N", 0.1667, 0.8333, 0.0708], ["N", 0.0, 0.0, 0.0708], ["N", 0.1667, 0.3333, 0.0708], ["N", 0.3333, 0.6667, 0.0708], ["N", 0.3333, 0.1667, 0.0708], ["N", 0.5, 0.5, 0.0708], ["N", 0.6667, 0.8333, 0.0708], ["N", 0.5, 0.0, 0.0708], ["N", 0.6667, 0.3333, 0.0708], ["N", 0.8333, 0.6667, 0.0708], ["N", 0.8333, 0.1667, 0.0708], ["Ga", 0.0, 0.5, 0.1136], ["Ga", 0.1667, 0.8333, 0.1136], ["Ga", 0.0, 0.0, 0.1136], ["Ga", 0.1667, 0.3333, 0.1136], ["Ga", 0.3333, 0.6667, 0.1136], ["Ga", 0.3333, 0.1667, 0.1136], ["Ga", 0.5, 0.5, 0.1136], ["Ga", 0.6667, 0.8333, 0.1136], ["Ga", 0.5, 0.0, 0.1136], ["Ga", 0.6667, 0.3333, 0.1136], ["Ga", 0.8333, 0.6667, 0.1136], ["Ga", 0.8333, 0.1667, 0.1136], ["N", 0.1667, 0.6667, 0.1276], ["N", 0.3333, 1.0, 0.1276], ["N", 0.1667, 0.1667, 0.1276], ["N", 0.3333, 0.5, 0.1276], ["N", 0.5, 0.8333, 0.1276], ["N", 0.5, 0.3333, 0.1276], ["N", 0.6667, 0.6667, 0.1276], ["N", 0.8333, 1.0, 0.1276], ["N", 0.6667, 0.1667, 0.1276], ["N", 0.8333, 0.5, 0.1276], ["N", 0.0, 0.8333, 0.1276], ["N", 1.0, 0.3333, 0.1276], ["Ga", 0.1667, 0.6667, 0.1704], ["Ga", 0.3333, 1.0, 0.1704], ["Ga", 0.1667, 0.1667, 0.1704], ["Ga", 0.3333, 0.5, 0.1704], ["Ga", 0.5, 0.8333, 0.1704], ["Ga", 0.5, 0.3333, 0.1704], ["Ga", 0.6667, 0.6667, 0.1704], ["Ga", 0.8333, 1.0, 0.1704], ["Ga", 0.6667, 0.1667, 0.1704], ["Ga", 0.8333, 0.5, 0.1704], ["Ga", 0.0, 0.8333, 0.1704], ["Ga", 1.0, 0.3333, 0.1704], ["N", 0.0, 0.5, 0.1844], ["N", 0.1667, 0.8333, 0.1844], ["N", 0.0, 0.0, 0.1844], ["N", 0.1667, 0.3333, 0.1844], ["N", 0.3333, 0.6667, 0.1844], ["N", 0.3333, 0.1667, 0.1844], ["N", 0.5, 0.5, 0.1844], ["N", 0.6667, 0.8333, 0.1844], ["N", 0.5, 0.0, 0.1844], ["N", 0.6667, 0.3333, 0.1844], ["N", 0.8333, 0.6667, 0.1844], ["N", 0.8333, 0.1667, 0.1844], ["Ga", 0.0, 0.5, 0.2272], ["Ga", 0.1667, 0.8333, 0.2272], ["Ga", 0.0, 0.0, 0.2272], ["Ga", 0.1667, 0.3333, 0.2272], ["Ga", 0.3333, 0.6667, 0.2272], ["Ga", 0.3333, 0.1667, 0.2272], ["Ga", 0.5, 0.5, 0.2272], ["Ga", 0.6667, 0.8333, 0.2272], ["Ga", 0.5, 0.0, 0.2272], ["Ga", 0.6667, 0.3333, 0.2272], ["Ga", 0.8333, 0.6667, 0.2272], ["Ga", 0.8333, 0.1667, 0.2272], ["N", 0.1667, 0.6667, 0.2412], ["N", 0.3333, 1.0, 0.2412], ["N", 0.1667, 0.1667, 0.2412], ["N", 0.3333, 0.5, 0.2412], ["N", 0.5, 0.8333, 0.2412], ["N", 0.5, 0.3333, 0.2412], ["N", 0.6667, 0.6667, 0.2412], ["N", 0.8333, 1.0, 0.2412], ["N", 0.6667, 0.1667, 0.2412], ["N", 0.8333, 0.5, 0.2412], ["N", 0.0, 0.8333, 0.2412], ["N", 1.0, 0.3333, 0.2412], ["H", 0.3333, 1.0, 0.2636], ["H", 0.1667, 0.1667, 0.2636], ["H", 0.3333, 0.5, 0.2636], ["H", 0.5, 0.8333, 0.2636], ["H", 0.6667, 0.6667, 0.2636], ["H", 0.6667, 0.1667, 0.2636], ["H", 0.8333, 0.5, 0.2636], ["H", 0.0, 0.8333, 0.2636], ["H", 1.0, 0.3333, 0.2636], ["B", 0.6927, 0.1407, 0.7419], ["Ti", 0.8617, 0.1566, 0.6932], ["O", 0.9196, 0.2567, 0.7966], ["O", 0.313, 0.6394, 0.6511], ["O", 0.2557, 0.1265, 0.652], ["O", 0.8246, 0.7154, 0.9619], ["O", 0.5292, 0.294, 0.9179], ["O", 0.6506, 0.0534, 0.8141], ["O", 0.2666, 0.314, 0.9047], ["O", 0.1412, 0.7245, 0.742], ["O", 0.0173, 0.8951, 0.917], ["Ti", 0.355, 0.2144, 0.9018], ["O", 0.6792, 0.8922, 0.8641], ["Ti", 0.5025, 0.9097, 0.7805], ["O", 0.392, 0.1956, 0.7387], ["O", 0.4807, 0.5214, 0.9605], ["Ti", 0.7715, 0.2432, 0.8188], ["O", 0.4384, 0.5744, 0.7122], ["O", 0.9045, 0.0556, 0.8215], ["O", 0.5614, 0.8918, 0.9177], ["O", 0.3198, 0.4053, 0.8487], ["O", 0.2, 0.5032, 0.7544], ["B", 0.1879, 0.528, 0.6624], ["O", 0.1845, 0.7595, 0.8069], ["O", 0.9315, 0.0467, 0.9087], ["Ti", 0.297, 0.48, 0.8864], ["O", 0.2589, 0.0322, 0.9149], ["B", 0.4174, 0.5859, 0.9479], ["Ti", 0.3051, 0.0815, 0.7828], ["O", 0.9418, 0.3025, 0.9141], ["Ti", 0.3327, 0.648, 0.7228], ["Ti", 0.3434, 0.4516, 0.6815], ["Ti", 0.0682, 0.0328, 0.8326], ["O", 0.2488, 0.2855, 0.7518], ["O", 0.9348, 0.6134, 0.6831], ["Ti", 0.9501, 0.4246, 0.8798], ["O", 0.4056, 0.9992, 0.7833], ["O", 0.8425, 0.4544, 0.9054], ["B", 0.5259, 0.2753, 0.9474], ["Ti", 0.2417, 0.4011, 0.7803], ["O", 0.5486, 0.2658, 0.6989], ["O", 0.9559, 0.0162, 0.9618], ["O", 0.8422, 0.7576, 0.6999], ["O", 0.1182, 0.2274, 0.8052], ["O", 0.3529, 0.6494, 0.9607], ["O", 0.4579, 0.9421, 0.6488], ["B", 0.8337, 0.7562, 0.8133], ["O", 0.6899, 0.3397, 0.8087], ["O", 0.7374, 0.7905, 0.8092], ["O", 0.8, 0.684, 0.6528], ["O", 0.9889, 0.5401, 0.7892], ["Ti", 0.0061, 0.6588, 0.8195], ["O", 0.6579, 0.3231, 0.9606], ["B", 0.8586, 0.6785, 0.6791], ["O", 0.4657, 0.4776, 0.6543], ["Ti", 0.6958, 0.9191, 0.8273], ["Ti", 0.167, 0.6401, 0.7762], ["O", 0.124, 0.9528, 0.704], ["O", 0.6461, 0.0119, 0.755], ["O", 0.641, 0.8271, 0.6517], ["Ti", 0.137, 0.0904, 0.6818], ["O", 0.1093, 0.7712, 0.6512], ["O", 0.2037, 0.5264, 0.6939], ["O", 0.3809, 0.7555, 0.7605], ["Ti", 0.8313, 0.8469, 0.9402], ["O", 0.5279, 0.9822, 0.9614], ["O", 0.0549, 0.5294, 0.6539], ["O", 0.2963, 0.2774, 0.7011], ["O", 0.6653, 0.5028, 0.7634], ["O", 0.9824, 0.5686, 0.8523], ["O", 0.1784, 0.3895, 0.6537], ["O", 0.6601, 0.3035, 0.6539], ["O", 0.4126, 0.26, 0.8634], ["O", 0.1401, 0.9685, 0.7625], ["O", 0.1537, 0.8806, 0.9572], ["O", 0.4233, 0.8155, 0.7034], ["B", 0.6162, 0.2283, 0.6784], ["O", 0.5106, 0.7904, 0.8116], ["B", 0.0102, 0.9951, 0.8983], ["O", 0.0763, 0.0317, 0.8718], ["O", 0.5487, 0.4771, 0.8361], ["B", 0.979, 0.1848, 0.8069], ["B", 0.4284, 0.3757, 0.8496], ["O", 0.2216, 0.0475, 0.8193], ["Ti", 0.9771, 0.188, 0.9399], ["O", 0.9632, 0.83, 0.8261], ["B", 0.5196, 0.2193, 0.7267], ["Ti", 0.5811, 0.4171, 0.7996], ["Ti", 0.8383, 0.3622, 0.9388], ["B", 0.04, 0.6449, 0.6632], ["O", 0.9633, 0.4921, 0.961], ["O", 0.6676, 0.865, 0.9602], ["O", 0.1442, 0.4859, 0.8823], ["Ti", 0.7999, 0.861, 0.6735], ["O", 0.9666, 0.977, 0.6544], ["O", 0.8879, 0.7138, 0.7542], ["O", 0.8402, 0.2797, 0.8551], ["O", 0.1283, 0.3029, 0.9598], ["O", 0.8341, 0.1923, 0.9611], ["O", 0.2393, 0.5414, 0.8095], ["Ti", 0.5527, 0.9222, 0.6771], ["B", 0.5818, 0.9142, 0.9472], ["Ti", 0.4086, 0.5964, 0.8238], ["O", 0.426, 0.501, 0.7902], ["O", 0.6005, 0.1917, 0.7442], ["Ti", 0.0594, 0.83, 0.7366], ["O", 0.8187, 0.2123, 0.7287], ["O", 0.0204, 0.1531, 0.6978], ["Ti", 0.5726, 0.7656, 0.8948], ["O", 0.8626, 0.1859, 0.6542], ["O", 0.4235, 0.2632, 0.7941], ["O", 0.7443, 0.9595, 0.6967], ["O", 0.636, 0.1164, 0.6858], ["O", 0.401, 0.2116, 0.9611], ["B", 0.3133, 0.2578, 0.7304], ["O", 0.4238, 0.5968, 0.9168], ["B", 0.7886, 0.6127, 0.7702], ["O", 0.4366, 0.6505, 0.8645], ["O", 0.8122, 0.6272, 0.8025], ["O", 0.7172, 0.7546, 0.9087], ["B", 0.1507, 0.9348, 0.9314]]}, "structure_after_r2scan": {"lattice_angstrom": [[9.567, 5.524, 0.0], [-9.567, 5.524, 0.0], [0.0, 0.0, 45.716]], "sites_fractional": [["Ga", 0.0055, 0.4983, 0.6127], ["Ga", 0.1636, 0.8249, 0.6137], ["Ga", 0.9971, 0.9958, 0.6138], ["Ga", 0.1682, 0.3369, 0.6141], ["Ga", 0.3335, 0.6638, 0.6119], ["Ga", 0.3255, 0.1602, 0.6148], ["Ga", 0.4958, 0.4939, 0.6146], ["Ga", 0.6602, 0.8272, 0.6111], ["Ga", 0.4961, 0.9939, 0.6114], ["Ga", 0.6651, 0.3245, 0.6149], ["Ga", 0.8313, 0.6638, 0.6129], ["Ga", 0.8349, 0.1651, 0.6145], ["N", 0.1667, 0.6636, 0.5979], ["N", 0.3276, 0.9954, 0.6001], ["N", 0.1611, 0.1661, 0.6004], ["N", 0.3347, 0.4965, 0.5984], ["N", 0.4973, 0.8283, 0.5976], ["N", 0.4977, 0.3261, 0.6013], ["N", 0.6627, 0.6598, 0.5996], ["N", 0.8309, 0.9957, 0.5999], ["N", 0.6667, 0.1607, 0.5995], ["N", 0.8337, 0.4958, 0.6015], ["N", 0.9986, 0.8308, 0.5996], ["N", 0.0001, 0.3318, 0.5996], ["Ga", 0.167, 0.6667, 0.5562], ["Ga", 0.332, 0.9994, 0.5572], ["Ga", 0.1658, 0.1671, 0.5574], ["Ga", 0.3337, 0.4994, 0.5567], ["Ga", 0.4994, 0.8324, 0.5559], ["Ga", 0.4995, 0.3323, 0.5579], ["Ga", 0.6654, 0.6651, 0.5569], ["Ga", 0.8335, 0.0001, 0.5571], ["Ga", 0.6672, 0.1661, 0.5571], ["Ga", 0.8335, 0.4993, 0.5575], ["Ga", 0.0002, 0.8334, 0.557], ["Ga", 0.0004, 0.3332, 0.557], ["N", 0.0, 0.5, 0.5429], ["N", 0.1667, 0.8333, 0.5429], ["N", 0.0, 0.0, 0.5429], ["N", 0.1667, 0.3333, 0.5429], ["N", 0.3333, 0.6667, 0.5429], ["N", 0.3333, 0.1667, 0.5429], ["N", 0.5, 0.5, 0.5429], ["N", 0.6667, 0.8333, 0.5429], ["N", 0.5, 0.0, 0.5429], ["N", 0.6667, 0.3333, 0.5429], ["N", 0.8333, 0.6667, 0.5429], ["N", 0.8333, 0.1667, 0.5429], ["Ga", 0.0, 0.5, 0.5001], ["Ga", 0.1667, 0.8333, 0.5001], ["Ga", 0.0, 0.0, 0.5001], ["Ga", 0.1667, 0.3333, 0.5001], ["Ga", 0.3333, 0.6667, 0.5001], ["Ga", 0.3333, 0.1667, 0.5001], ["Ga", 0.5, 0.5, 0.5001], ["Ga", 0.6667, 0.8333, 0.5001], ["Ga", 0.5, 0.0, 0.5001], ["Ga", 0.6667, 0.3333, 0.5001], ["Ga", 0.8333, 0.6667, 0.5001], ["Ga", 0.8333, 0.1667, 0.5001], ["N", 0.1667, 0.6667, 0.4861], ["N", 0.3333, 1.0, 0.4861], ["N", 0.1667, 0.1667, 0.4861], ["N", 0.3333, 0.5, 0.4861], ["N", 0.5, 0.8333, 0.4861], ["N", 0.5, 0.3333, 0.4861], ["N", 0.6667, 0.6667, 0.4861], ["N", 0.8333, 1.0, 0.4861], ["N", 0.6667, 0.1667, 0.4861], ["N", 0.8333, 0.5, 0.4861], ["N", 0.0, 0.8333, 0.4861], ["N", 1.0, 0.3333, 0.4861], ["Ga", 0.1667, 0.6667, 0.4433], ["Ga", 0.3333, 1.0, 0.4433], ["Ga", 0.1667, 0.1667, 0.4433], ["Ga", 0.3333, 0.5, 0.4433], ["Ga", 0.5, 0.8333, 0.4433], ["Ga", 0.5, 0.3333, 0.4433], ["Ga", 0.6667, 0.6667, 0.4433], ["Ga", 0.8333, 1.0, 0.4433], ["Ga", 0.6667, 0.1667, 0.4433], ["Ga", 0.8333, 0.5, 0.4433], ["Ga", 0.0, 0.8333, 0.4433], ["Ga", 1.0, 0.3333, 0.4433], ["N", 0.0, 0.5, 0.4293], ["N", 0.1667, 0.8333, 0.4293], ["N", 0.0, 0.0, 0.4293], ["N", 0.1667, 0.3333, 0.4293], ["N", 0.3333, 0.6667, 0.4293], ["N", 0.3333, 0.1667, 0.4293], ["N", 0.5, 0.5, 0.4293], ["N", 0.6667, 0.8333, 0.4293], ["N", 0.5, 0.0, 0.4293], ["N", 0.6667, 0.3333, 0.4293], ["N", 0.8333, 0.6667, 0.4293], ["N", 0.8333, 0.1667, 0.4293], ["Ga", 0.0, 0.5, 0.3865], ["Ga", 0.1667, 0.8333, 0.3865], ["Ga", 0.0, 0.0, 0.3865], ["Ga", 0.1667, 0.3333, 0.3865], ["Ga", 0.3333, 0.6667, 0.3865], ["Ga", 0.3333, 0.1667, 0.3865], ["Ga", 0.5, 0.5, 0.3865], ["Ga", 0.6667, 0.8333, 0.3865], ["Ga", 0.5, 0.0, 0.3865], ["Ga", 0.6667, 0.3333, 0.3865], ["Ga", 0.8333, 0.6667, 0.3865], ["Ga", 0.8333, 0.1667, 0.3865], ["N", 0.1667, 0.6667, 0.3725], ["N", 0.3333, 1.0, 0.3725], ["N", 0.1667, 0.1667, 0.3725], ["N", 0.3333, 0.5, 0.3725], ["N", 0.5, 0.8333, 0.3725], ["N", 0.5, 0.3333, 0.3725], ["N", 0.6667, 0.6667, 0.3725], ["N", 0.8333, 1.0, 0.3725], ["N", 0.6667, 0.1667, 0.3725], ["N", 0.8333, 0.5, 0.3725], ["N", 0.0, 0.8333, 0.3725], ["N", 1.0, 0.3333, 0.3725], ["H", 0.3333, 1.0, 0.3502], ["H", 0.1667, 0.1667, 0.3502], ["H", 0.3333, 0.5, 0.3502], ["H", 0.5, 0.8333, 0.3502], ["H", 0.6667, 0.6667, 0.3502], ["H", 0.6667, 0.1667, 0.3502], ["H", 0.8333, 0.5, 0.3502], ["H", 0.0, 0.8333, 0.3502], ["H", 1.0, 0.3333, 0.3502], ["Ga", 0.0019, 0.5039, 0.0003], ["Ga", 0.169, 0.8422, 0.9972], ["Ga", 0.0007, 0.0052, 0.0011], ["Ga", 0.167, 0.3341, 0.9997], ["Ga", 0.3367, 0.6667, 0.9997], ["Ga", 0.3467, 0.1755, 0.9992], ["Ga", 0.4993, 0.5061, 0.0002], ["Ga", 0.6676, 0.8395, 0.0014], ["Ga", 0.5048, 0.0002, 0.0007], ["Ga", 0.6694, 0.3379, 0.0022], ["Ga", 0.8344, 0.6737, 0.0009], ["Ga", 0.8336, 0.1714, 0.0014], ["N", 0.1701, 0.674, 0.0117], ["N", 0.3378, 0.0036, 0.0128], ["N", 0.1742, 0.169, 0.0129], ["N", 0.3298, 0.4983, 0.0148], ["N", 0.4995, 0.8324, 0.0153], ["N", 0.506, 0.3437, 0.0148], ["N", 0.6672, 0.6722, 0.0144], ["N", 0.8342, 0.0057, 0.0153], ["N", 0.6677, 0.1704, 0.015], ["N", 0.8359, 0.507, 0.0141], ["N", 0.0037, 0.839, 0.0139], ["N", 0.0024, 0.3378, 0.0145], ["Ga", 0.1678, 0.6685, 0.0556], ["Ga", 0.3336, 0.0002, 0.0559], ["Ga", 0.1683, 0.1674, 0.0562], ["Ga", 0.3326, 0.4995, 0.0568], ["Ga", 0.4998, 0.8328, 0.0572], ["Ga", 0.5004, 0.3349, 0.057], ["Ga", 0.6663, 0.6671, 0.0568], ["Ga", 0.8332, 0.0006, 0.0574], ["Ga", 0.6667, 0.1666, 0.0573], ["Ga", 0.8337, 0.5012, 0.0569], ["Ga", 0.001, 0.8342, 0.0565], ["Ga", 0.0007, 0.334, 0.0569], ["N", 0.0, 0.5, 0.0708], ["N", 0.1667, 0.8333, 0.0708], ["N", 0.0, 0.0, 0.0708], ["N", 0.1667, 0.3333, 0.0708], ["N", 0.3333, 0.6667, 0.0708], ["N", 0.3333, 0.1667, 0.0708], ["N", 0.5, 0.5, 0.0708], ["N", 0.6667, 0.8333, 0.0708], ["N", 0.5, 0.0, 0.0708], ["N", 0.6667, 0.3333, 0.0708], ["N", 0.8333, 0.6667, 0.0708], ["N", 0.8333, 0.1667, 0.0708], ["Ga", 0.0, 0.5, 0.1136], ["Ga", 0.1667, 0.8333, 0.1136], ["Ga", 0.0, 0.0, 0.1136], ["Ga", 0.1667, 0.3333, 0.1136], ["Ga", 0.3333, 0.6667, 0.1136], ["Ga", 0.3333, 0.1667, 0.1136], ["Ga", 0.5, 0.5, 0.1136], ["Ga", 0.6667, 0.8333, 0.1136], ["Ga", 0.5, 0.0, 0.1136], ["Ga", 0.6667, 0.3333, 0.1136], ["Ga", 0.8333, 0.6667, 0.1136], ["Ga", 0.8333, 0.1667, 0.1136], ["N", 0.1667, 0.6667, 0.1276], ["N", 0.3333, 1.0, 0.1276], ["N", 0.1667, 0.1667, 0.1276], ["N", 0.3333, 0.5, 0.1276], ["N", 0.5, 0.8333, 0.1276], ["N", 0.5, 0.3333, 0.1276], ["N", 0.6667, 0.6667, 0.1276], ["N", 0.8333, 1.0, 0.1276], ["N", 0.6667, 0.1667, 0.1276], ["N", 0.8333, 0.5, 0.1276], ["N", 0.0, 0.8333, 0.1276], ["N", 1.0, 0.3333, 0.1276], ["Ga", 0.1667, 0.6667, 0.1704], ["Ga", 0.3333, 1.0, 0.1704], ["Ga", 0.1667, 0.1667, 0.1704], ["Ga", 0.3333, 0.5, 0.1704], ["Ga", 0.5, 0.8333, 0.1704], ["Ga", 0.5, 0.3333, 0.1704], ["Ga", 0.6667, 0.6667, 0.1704], ["Ga", 0.8333, 1.0, 0.1704], ["Ga", 0.6667, 0.1667, 0.1704], ["Ga", 0.8333, 0.5, 0.1704], ["Ga", 0.0, 0.8333, 0.1704], ["Ga", 1.0, 0.3333, 0.1704], ["N", 0.0, 0.5, 0.1844], ["N", 0.1667, 0.8333, 0.1844], ["N", 0.0, 0.0, 0.1844], ["N", 0.1667, 0.3333, 0.1844], ["N", 0.3333, 0.6667, 0.1844], ["N", 0.3333, 0.1667, 0.1844], ["N", 0.5, 0.5, 0.1844], ["N", 0.6667, 0.8333, 0.1844], ["N", 0.5, 0.0, 0.1844], ["N", 0.6667, 0.3333, 0.1844], ["N", 0.8333, 0.6667, 0.1844], ["N", 0.8333, 0.1667, 0.1844], ["Ga", 0.0, 0.5, 0.2272], ["Ga", 0.1667, 0.8333, 0.2272], ["Ga", 0.0, 0.0, 0.2272], ["Ga", 0.1667, 0.3333, 0.2272], ["Ga", 0.3333, 0.6667, 0.2272], ["Ga", 0.3333, 0.1667, 0.2272], ["Ga", 0.5, 0.5, 0.2272], ["Ga", 0.6667, 0.8333, 0.2272], ["Ga", 0.5, 0.0, 0.2272], ["Ga", 0.6667, 0.3333, 0.2272], ["Ga", 0.8333, 0.6667, 0.2272], ["Ga", 0.8333, 0.1667, 0.2272], ["N", 0.1667, 0.6667, 0.2412], ["N", 0.3333, 1.0, 0.2412], ["N", 0.1667, 0.1667, 0.2412], ["N", 0.3333, 0.5, 0.2412], ["N", 0.5, 0.8333, 0.2412], ["N", 0.5, 0.3333, 0.2412], ["N", 0.6667, 0.6667, 0.2412], ["N", 0.8333, 1.0, 0.2412], ["N", 0.6667, 0.1667, 0.2412], ["N", 0.8333, 0.5, 0.2412], ["N", 0.0, 0.8333, 0.2412], ["N", 1.0, 0.3333, 0.2412], ["H", 0.3333, 1.0, 0.2636], ["H", 0.1667, 0.1667, 0.2636], ["H", 0.3333, 0.5, 0.2636], ["H", 0.5, 0.8333, 0.2636], ["H", 0.6667, 0.6667, 0.2636], ["H", 0.6667, 0.1667, 0.2636], ["H", 0.8333, 0.5, 0.2636], ["H", 0.0, 0.8333, 0.2636], ["H", 1.0, 0.3333, 0.2636], ["B", 0.7153, 0.1446, 0.7393], ["Ti", 0.8793, 0.1547, 0.6922], ["O", 0.9913, 0.2584, 0.7955], ["O", 0.3165, 0.6412, 0.651], ["O", 0.2636, 0.1241, 0.6528], ["O", 0.8276, 0.7137, 0.9616], ["O", 0.5455, 0.2749, 0.9177], ["O", 0.7127, 0.0638, 0.8099], ["O", 0.3031, 0.3167, 0.9049], ["O", 0.1698, 0.7146, 0.7432], ["O", 0.0287, 0.8959, 0.9177], ["Ti", 0.3717, 0.1994, 0.9014], ["O", 0.6905, 0.9239, 0.8653], ["Ti", 0.5424, 0.9086, 0.7786], ["O", 0.4097, 0.1876, 0.7391], ["O", 0.488, 0.5235, 0.9607], ["Ti", 0.8329, 0.253, 0.8136], ["O", 0.4486, 0.5617, 0.7123], ["O", 0.9428, 0.0426, 0.8213], ["O", 0.5664, 0.8971, 0.9182], ["O", 0.3893, 0.4271, 0.8501], ["O", 0.2303, 0.4985, 0.7562], ["B", 0.1978, 0.5266, 0.6629], ["O", 0.2191, 0.7589, 0.8071], ["O", 0.9567, 0.0572, 0.9077], ["Ti", 0.3304, 0.4794, 0.8867], ["O", 0.2728, 0.02, 0.9163], ["B", 0.4292, 0.5921, 0.9479], ["Ti", 0.3436, 0.076, 0.7856], ["O", 0.9528, 0.3002, 0.9138], ["Ti", 0.35, 0.6424, 0.7231], ["Ti", 0.3464, 0.4368, 0.6825], ["Ti", 0.1129, 0.0295, 0.8346], ["O", 0.269, 0.2764, 0.7544], ["O", 0.9399, 0.6086, 0.6843], ["Ti", 0.9772, 0.4221, 0.8797], ["O", 0.4493, 0.9987, 0.7853], ["O", 0.8651, 0.457, 0.9037], ["B", 0.5384, 0.2671, 0.9475], ["Ti", 0.2693, 0.3952, 0.7828], ["O", 0.5555, 0.2543, 0.6974], ["O", 0.962, 0.0153, 0.9618], ["O", 0.8266, 0.7363, 0.7004], ["O", 0.168, 0.2133, 0.8112], ["O", 0.3642, 0.6552, 0.9606], ["O", 0.4719, 0.9475, 0.6499], ["B", 0.8642, 0.7469, 0.8205], ["O", 0.7371, 0.3321, 0.8011], ["O", 0.7583, 0.7662, 0.8254], ["O", 0.8038, 0.6737, 0.6528], ["O", 0.0207, 0.5321, 0.7927], ["Ti", 0.0445, 0.6613, 0.8215], ["O", 0.6701, 0.3237, 0.961], ["B", 0.8563, 0.6653, 0.6798], ["O", 0.4679, 0.4688, 0.6547], ["Ti", 0.7313, 0.9237, 0.8294], ["Ti", 0.1958, 0.6329, 0.7775], ["O", 0.1313, 0.9391, 0.7057], ["O", 0.6716, 0.0138, 0.7511], ["O", 0.6469, 0.8235, 0.6521], ["Ti", 0.1441, 0.0765, 0.6825], ["O", 0.1115, 0.766, 0.6517], ["O", 0.217, 0.5233, 0.6946], ["O", 0.4117, 0.7514, 0.7609], ["Ti", 0.8404, 0.8477, 0.9402], ["O", 0.5371, 0.9859, 0.9623], ["O", 0.0598, 0.5246, 0.6548], ["O", 0.305, 0.2659, 0.703], ["O", 0.6983, 0.5193, 0.765], ["O", 0.0305, 0.5823, 0.8552], ["O", 0.1867, 0.3884, 0.6541], ["O", 0.6797, 0.2997, 0.6535], ["O", 0.4291, 0.2411, 0.8633], ["O", 0.1795, 0.9665, 0.765], ["O", 0.1557, 0.8686, 0.9577], ["O", 0.4419, 0.8091, 0.7037], ["B", 0.6316, 0.2232, 0.6779], ["O", 0.5542, 0.7968, 0.8106], ["B", 0.033, 0.0009, 0.899], ["O", 0.1124, 0.0414, 0.8739], ["O", 0.6034, 0.4445, 0.8375], ["B", 0.0289, 0.1731, 0.8086], ["B", 0.4746, 0.3675, 0.8503], ["O", 0.2634, 0.0328, 0.8224], ["Ti", 0.987, 0.1879, 0.9401], ["O", 0.0008, 0.8259, 0.8296], ["B", 0.5341, 0.2125, 0.7257], ["Ti", 0.6238, 0.4072, 0.7993], ["Ti", 0.8482, 0.3629, 0.9377], ["B", 0.0437, 0.6395, 0.6639], ["O", 0.9705, 0.4898, 0.9606], ["O", 0.6749, 0.8666, 0.9602], ["O", 0.1677, 0.4652, 0.8819], ["Ti", 0.8042, 0.8505, 0.674], ["O", 0.9738, 0.9648, 0.6553], ["O", 0.9228, 0.7262, 0.7562], ["O", 0.8801, 0.2905, 0.8512], ["O", 0.1374, 0.3039, 0.9598], ["O", 0.842, 0.1919, 0.9606], ["O", 0.2676, 0.5394, 0.8114], ["Ti", 0.5669, 0.9203, 0.677], ["B", 0.5891, 0.917, 0.9478], ["Ti", 0.4399, 0.6046, 0.8242], ["O", 0.452, 0.4949, 0.7932], ["O", 0.6226, 0.194, 0.7427], ["Ti", 0.0959, 0.8291, 0.7392], ["O", 0.8438, 0.2206, 0.7271], ["O", 0.0372, 0.1489, 0.6977], ["Ti", 0.5864, 0.7816, 0.8939], ["O", 0.8762, 0.1767, 0.6533], ["O", 0.4584, 0.2592, 0.7939], ["O", 0.7594, 0.9582, 0.6966], ["O", 0.6559, 0.1156, 0.6862], ["O", 0.413, 0.2091, 0.9611], ["B", 0.3275, 0.2469, 0.7319], ["O", 0.4412, 0.6059, 0.9168], ["B", 0.8229, 0.6247, 0.7722], ["O", 0.4569, 0.6634, 0.864], ["O", 0.8493, 0.6305, 0.8044], ["O", 0.7314, 0.7697, 0.9073], ["B", 0.1601, 0.9265, 0.932]]}, "definitions": "The barrier for holes is the channel's valence edge less the insulator's, and that for electrons is the insulator's conduction edge less the channel's. By our own rule, the glass's valence edge passes over one filled level for every 20 anions, which in oxides usually puts it 0.2 to 0.7 eV under the highest, and with nitrogen can put it further. Its conduction edge passes over up to as many empty levels that are spread over fewer than ten atoms.", "run_times": ["r²SCAN and HSE06 on the channel's crystal (4 atoms): 11 s on 16 vCPUs (Intel Xeon).", "melt, quench and vibrations of the glass with PET-MAD, 6 runs (112 atoms): 1,179 to 2,327 s each on 4 vCPUs (AMD EPYC, Intel Xeon).", "r²SCAN relaxation of the glass in the DFT code, 6 runs (112 atoms): 218 to 705 s each on 16 vCPUs (AMD EPYC, Intel Xeon).", "levels of the glass in the DFT code, once with HSE06 and twice with dielectric-dependent PBE0, 6 runs (112 atoms): 315 to 599 s each on 16 vCPUs (AMD EPYC).", "melt and quench of the insulator on the channel with PET-MAD, 10 runs (289 atoms): 810 to 5,289 s each on 16 vCPUs (AMD EPYC, Intel Xeon).", "r²SCAN relaxation of the stack in the DFT code, 10 runs (379 atoms): 434 to 1,905 s each on 16 vCPUs (Intel Xeon)."]}